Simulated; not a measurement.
{"fragment": "H", "formula": "H", "covered_by": "F*, 8 in the cell, or 5.1 a nm²", "face": "PtSi(011)", "about": "Part of a network of reactions for the thermal atomic layer deposition of PtSi on itself. The slab was cut from the crystal at rev-vdW-DF2's lattice (a = 5.657, b = 3.626, c = 5.967 Å), and is 8.2 Å thick, with its lowest 50% of atoms held and Si outermost. In rev-vdW-DF2 it had the lowest surface energy of 37 endings of 9 low-index faces that aren't polar, each in its smallest cell, at chemical potentials midway between those of the film's equilibria with its two neighbouring solids. In rev-vdW-DF2's tests of this slab with Cl, CO and an adatom, a finer k-mesh than the energies' moved an energy of adsorption by up to 0.02 eV (1.4%), and more held layers by 0.11 eV (9.7%), where the percentages are of those energies' mean size.", "method": "Plane-wave PAW DFT in our DFT code. rev-vdW-DF2 made the structures and vibrations, from starts that learned potentials proposed, and r²SCAN+rVV10, optB88-vdW and RPBE are single points on those structures. optB88-vdW is close kin to rev-vdW-DF2, so their agreement shows little. RPBE has no dispersion, so it binds large fragments too weakly, to the slab and to each other. A star marks what is adsorbed. Energies are electronic, with no zero-point energy unless they say so. PET-MAD ran with D3 dispersion. The slab is Pt48Si48, with its lowest 48 atoms held, in a cell of 1.58 nm² by 22.5 Å, with a dipole correction. Its k-mesh is 2×2 shifted for structures and 2×2 shifted for energies, which are extrapolated from a Gaussian smearing of 0.2 eV. Each energy had a search for lower electronic states. rev-vdW-DF2's also tested for a magnet, and the other methods have spin only where it found one. In a bond or a structure the slab's atoms are marked (s) and the layer's (l), and z is from the slab's highest atom under the layer alone. Atoms count as bonded within 1.22 times the sum of their covalent radii plus 0.1 Å, and hollows of different stacking aren't told apart. Wavenumbers are with the slab held still, so by the reduced mass the stretch of a bond to one of its atoms is too low, by up to about half where that atom is much the lighter. The layer is held still too, so the stretch of a heavy atom's bond to one of its light atoms can be several times too low. The layer's copies are spectators, and whatever the equation names is added to them. Every structure has that same count, which stay whole on the slab but are arranged anew, and its energy is taken against the layer alone, as its own search arranged it, which needn't be the lowest way. What is added can squeeze the spectators into the rest of a small cell, which can cost more than on a wide face at this coverage. Only a metal atom that is added, bare or in a complex, may bond to spectators, and not if one of its ligands is their like. Any other bond to one counts as another species, and so as another step. Whether such a layer would form, or last at a process's temperature, isn't tested here.", "the_layer_alone_in_rev-vdW-DF2": {"copies_by_their_bonds": {"F to 1 Si": 8}}, "known_errors": ["Against 9 binding energies of H, O and small molecules on Ru, Rh and Ir, derived from measurements, the mean absolute error was 0.33 eV (29% of the mean size) in rev-vdW-DF2, 0.49 (43%) in r²SCAN+rVV10, 0.33 (29%) in optB88-vdW and 0.29 (25%) in RPBE. In rev-vdW-DF2, all of them were too strong. RPBE's error is mostly that of NH₃ and two alkanes, which it binds too weakly or not at all. In rev-vdW-DF2, 7 differences between them of over 0.2 eV (0.61 on average) were 25% off, and 100% had the right sign. So rev-vdW-DF2 missed our pass mark (0.2 eV and 25%, with differences under 50% off and 85% right in sign). Trends between faces are barely tested. No measured case had a halogen, a precursor or a large ligand, or was on Mo or a compound.", "That check is of clean faces. Among spectators only two values were checked, water's binding among O on Ru and CO's barrier to burning among O on Rh (with 0.44 of a layer, against the measured 0.5), and the mean absolute error was 0.18 eV (20% of the mean size) in rev-vdW-DF2, 0.33 (37%) in r²SCAN+rVV10, 0.18 (21%) in optB88-vdW and 0.27 (30%) in RPBE. These are too few for a pass.", "A lower arrangement may exist. A fragment that is no step's reactant has seldom had such a start.", "Of 161 random states and tops on covered faces, a search twice as long from another seed found one lower by over 0.1 eV for 29 (18%), by 1.12 eV at most, and only a higher one for 25. It found one for 1 of the 2 that had none.", "In 14 random cases with no spin in the narrower cells, VASP's r²SCAN+rVV10 gave the saddles' heights over their two ends within 0.008 eV of this program's on average (1.0% of their mean size), and 0.04 eV at worst."], "search": "The learned potential PET-MAD relaxed 60 starts, and then 32 changes to the lowest. Some were set aside, as one of the slab's atoms left its site (20 starts); it bonded to a spectator (4 starts). Another learned potential relaxed the lowest again. DFT relaxed 4 of the proposed structures. The given state is from one that was taken from the path of a step.", "reaction": "0.5 H2(g) → H*", "its_energy_eV": {"covered": {"rev-vdW-DF2": 0.08, "r²SCAN+rVV10": 0.02, "optB88-vdW": 0.11, "RPBE": 0.23, "range": "0.21 eV, 191% of their mean size (0.09 eV without RPBE)", "signs": "too near zero to tell"}, "clean": {"rev-vdW-DF2": -0.64, "r²SCAN+rVV10": -0.82, "optB88-vdW": -0.64, "RPBE": -0.59}}, "rise_from_the_clean_face_eV": {"rev-vdW-DF2": 0.72, "r²SCAN+rVV10": 0.84, "optB88-vdW": 0.74, "RPBE": 0.82, "range": "0.12 eV, 15% of their mean size (0.12 eV without RPBE)", "signs": "agree"}, "in_rev-vdW-DF2": {"bonded": "H to 1 Pt", "bonded_on_the_clean_face": "H to 1 Si", "bonds_to_the_slab_Å": {"H1–Pt(s)": [1.62]}, "bader_charge_e": -0.04, "work_function_eV": {"the_layer_alone": 6.17, "with_it": 6.16}, "wavenumbers_cm-1": "478 533 1984", "to_the_nearest_spectators_Å": ["H1–F(l) 2.96", "H1–F(l) 3.02", "H1–F(l) 3.33"], "structure_Å": "H1 0.00 0.00 0.80; Pt(s) -0.31 0.48 -0.72; F(l) 0.06 2.83 1.66; F(l) -2.91 0.31 1.57; F(l) 1.93 -2.61 1.55"}, "run_times": ["a search for a fragment's layers with the learned potential PET-MAD (120 atoms): 4,439 s on 16 vCPUs (AMD EPYC).", "anneals by molecular dynamics, and relaxations with a learned potential, and not DFT (104 atoms): 102 s on one shared H100.", "relaxations with a learned potential, and not DFT, 2 runs (104 to 105 atoms): 1 s each on one shared H100.", "rev-vdW-DF2 relaxation of a slab in our DFT code, 7 runs (104 to 105 atoms): 47 to 172 s each on 16 vCPUs (AMD EPYC, Intel Xeon).", "rev-vdW-DF2 single point on a slab in our DFT code, with a search for lower electronic states, 4 runs (104 to 105 atoms): 64 to 875 s each on 16 vCPUs (AMD EPYC, Intel Xeon).", "a search for a fragment's poses with the learned potential PET-MAD (97 atoms): 71 s on 16 vCPUs (AMD EPYC).", "a search for a fragment's poses among spectators with the learned potential PET-MAD (105 atoms): 295 s on 16 vCPUs (Intel Xeon).", "r²SCAN+rVV10 single point on a slab in our DFT code, with a search for lower electronic states, 2 runs (104 to 105 atoms): 199 to 207 s each on 16 vCPUs (Intel Xeon).", "optB88-vdW single point on a slab in our DFT code, with a search for lower electronic states, 2 runs (104 to 105 atoms): 43 to 146 s each on 16 vCPUs (AMD EPYC, Intel Xeon).", "RPBE single point on a slab in our DFT code, with a search for lower electronic states, 2 runs (104 to 105 atoms): 44 to 68 s each on 16 vCPUs (AMD EPYC, Intel Xeon).", "rev-vdW-DF2 force constants of an adsorbate by finite differences in our DFT code (105 atoms): 154 s on 16 vCPUs (Intel Xeon)."]}